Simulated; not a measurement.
{"formula": "CsBa2ReO6", "space_group": "R-3", "property": "relaxed structure and formation energy", "method": {"name": "r²SCAN", "program": "dft", "known_error": "On oxides and halides in our tests, it missed measured formation enthalpies by 0.07 eV per atom and volumes by 1% on average. Its competing phases and elements may have used any of our builds. Put on one zero, their energies agreed within 0.13 meV per atom in nine of ten, but about one magnetic run in fifty ended in another state."}, "notes": ["A learned potential took the relaxation's first steps, and DFT finished it. No distortion of lower symmetry was looked for, except any that an order of spins or orbitals brings, so the crystal may be unstable against one.", "The values with spin–orbit coupling rest on a further run, with no atom moved. All the others leave it out.", "The hull is built from a list of measured and predicted phases of these elements, in the same method. Most of those were relaxed by a learned potential and then loosely by DFT, which in a few left the potential's cell as it was.", "In our tests the cohesive energies of 22 transition metals missed by 0.4 eV per atom on average, and a compound carries its elements' errors in proportion.", "The formation energy is relative to bcc Cs, bcc Ba, hcp Re and O₂ molecules.", "Our list of phases has no other structure of this formula, so none was compared.", "The gap in r²SCAN is typically 20 to 30% too narrow, by our tests."], "values": {"formation_energy_eV_per_atom": -2.38, "energy_above_hull_meV_per_atom": 65, "cohesive_energy_eV_per_atom": 5.31, "band_gap_eV": 2.47, "gap_is_direct": false, "least_direct_gap_eV": 2.7, "density_g_per_cm3": 6.21, "volume_Å3_per_atom": 18.45, "magnetic_order": "none", "formation_energy_with_spin_orbit_eV_per_atom": -2.373, "band_gap_with_spin_orbit_eV": 2.4, "least_direct_gap_with_spin_orbit_eV": 2.63, "dimensions_of_bonding": 3, "is_polar": false, "nearest_neighbours_Å": {"Re–O": 1.88, "Ba–O": 2.63, "Cs–O": 2.93}, "neighbours": {"Cs": "6 O at 2.93 Å [CsO₆ octahedron, angles 79 to 101°]", "Ba": "6 O (3 at 2.63 and 3 at 2.78 Å) [3 more O at 3.65 Å]", "Re": "6 O at 1.88 Å [ReO₆ octahedron]", "O": "1 Re at 1.88 Å, 2 Ba at 2.63 and 2.78 Å and 1 Cs at 2.93 Å"}, "shortest_distances_of_other_pairs_Å": {"Ba–Re": 3.43, "Cs–Ba": 3.91}, "lowest_mixture_of_other_formulas": [{"formula": "Ba16Re6O37", "space_group": "C2/m", "share_of_atoms": 0.656, "formation_energy_eV_per_atom": -2.635, "structure_is_from": "the Materials Project"}, {"formula": "Cs3ReO5", "space_group": "Cmcm", "share_of_atoms": 0.3, "formation_energy_eV_per_atom": -1.981, "structure_is_by_analogy": true}, {"formula": "BaO", "space_group": "Fm-3m", "share_of_atoms": 0.044, "formation_energy_eV_per_atom": -2.759, "structure_is_from": "the Materials Project"}], "energy_above_that_mixture_meV_per_atom": 65}, "structure": {"cell": {"a": 6.6, "c": 14.67}, "sites": [["Cs", "3a", 0, 0, 0], ["Ba", "6c", 0, 0, 0.2665], ["Re", "3b", 0, 0, 0.5], ["O", "18f", -0.0006, 0.2311, 0.4249]], "relaxed_in": "r²SCAN", "before_relaxation": {"source": "a calculated one from the Alexandria database", "space_group": "R-3", "cell": {"a": 6.683, "c": 14.963}, "sites": [["Cs", "3a", 0, 0, 0], ["Ba", "6c", 0, 0, 0.2694], ["Re", "3b", 0, 0, 0.5], ["O", "18f", 0.0006, 0.2323, 0.4251]]}}, "notes_on_the_results": {"notes": ["Through its 6 O, Ba shares a face with 1 Re, edges with 3 Ba, and corners with 3 Re. Through its 6 O, Re shares faces with 2 Ba, and corners with 6 Ba. That count leaves out Cs.", "No moments survive from a start with parallel spins.", "The band gap is indirect, from the zone-boundary point k = (0.5, 0, 0.5) to the zone-boundary point k = (0, 0.5, 1). The least direct gap lies at the zone-boundary point k = (0, 0.5, 1). Here k is in the reciprocal axes of the conventional cell."]}, "run_times": {"relaxation_and_ground_state": ["The learned potential PET-MAD, first guess at the structure, which DFT may not use (10 atoms): 9 s on 4 vCPUs (AMD EPYC).", "r²SCAN single point, 3 runs (10 atoms): from 10 s (50 k-points) to 14 s (4×4×4 k-mesh, spin-polarised) on 4 vCPUs (Intel Xeon), summing to 37 s.", "r²SCAN relaxation (10 atoms, 4×4×4 k-mesh, 5 steps): 12 s on 4 vCPUs (Intel Xeon).", "r²SCAN single point with band energies, 3 runs (10 atoms, 4×4×4 k-mesh): from 10 s (bands at 15 k-points) to 22 s (bands at 80 k-points) on 4 vCPUs (Intel Xeon), summing to 46 s.", "r²SCAN+SOC single point with band energies (10 atoms, 50 k-points, bands at 10 k-points): 12 s on 16 vCPUs (Intel Xeon).", "Together these used 10 vCPU-minutes."]}}